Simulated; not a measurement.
{"material": "amorphous SiO₂/largely crystalline HfO₂ with an oxide layer of 75% Ga and 25% Eu", "family": "dipole layers between amorphous silica and largely crystalline hafnia", "design": {"dopant": "Eu", "codopant": "Ga", "share": 75}, "added_cations_1e14_per_cm2": {"Eu": 1.81, "Ga": 5.44}, "method": "Learned potentials made this structure. NEP89 quenched the two films, and PET-MAD relaxed them, and then, with every mass set to 25 u, melted the middle of the stack at 5000 K, held it at 3200 K for 4.5 ps, cooled it to 1400 K in 9 ps and then to 100 K, and relaxed it. r²SCAN in VASP at 420 eV (PAW, Γ point, dipole correction) then relaxed it for up to 12 steps, towards 0.12 eV/Å. Atoms tagged 0 stayed where the potentials put them, and those tagged 2 moved as one body. A threshold shift is the vacuum step of a blank, which is the same stack with a layer of HfO₂, less this stack's. The learned potential is poor for open 4f shells, so it melted Y in place of Eu, and only the DFT relaxation tells the two apart. There Eu is trivalent, with its 4f electrons held in the core, so their levels are left out of the gap. Our DFT code has no PAW file of Eu, Gd or Yb with 4f in the core, so VASP calculated these cells. The undoped ones are our DFT code's.", "check_against_measurements": "This method missed its check: for six elements, differences between mean shifts were 0.32 V off, where 0.25 was allowed and predicting no change gives 0.44. That supports a large change's direction, and not its size. The other quantities are unchecked. No measured shift was compared for Eu. No measured shift was compared for Ga.", "limits": "There is no silicon channel, gate metal or fixed charge, and the layer was put at the interface by hand. The potentials have no explicit long-range electrostatics. PET-MAD's energies favour large dipoles more than r²SCAN's do, so it probably exaggerates differences between layers. The slab's free faces can set its gap. The melt's height is fixed by an assumed volume for each oxide, which the added thickness mostly repeats.", "note": "This is one small glass. Its step scatters from glass to glass by 0.6 to 1.2 V, depending on the layer, so only the mean of many is a prediction. A state's shares are of its weight inside VASP's PAW spheres, and another division would give other shares.", "zero_of_the_shifts": "The blank only adds HfO₂ to HfO₂, which should shift nothing, yet its vacuum step lies 0.26 ± 0.05 V from that of the stack with no layer, for an unknown cause. So the zero of these shifts is unsure by about that much, and those from the blank were mostly more negative than the measured ones. This layer's mean shift is negative from the blank and positive from the stack with no layer, so the calculation doesn't show which way it moves a threshold.", "threshold_shift_of_all_cells_V": {"mean": -0.096, "standard_error": 0.076, "cells": 128, "mean_from_the_stack_with_no_layer": 0.169}, "r2SCAN": {"vacuum_step_hafnia_less_silica_eV": -1.427, "slab_gap_eV": 4.135, "highest_filled_state_shares": {"O": 0.96, "Si": 0.01, "Hf": 0.03, "Ga": 0.0, "Eu": 0.0}, "lowest_empty_state_shares": {"O": 0.38, "Si": 0.03, "Hf": 0.11, "Ga": 0.39, "Eu": 0.09}, "threshold_shift_V": -0.191, "largest_force_left_eV_per_angstrom": 0.104, "dopants": {"Eu": {"effective_coordination_number": 6.02, "oxygen_bond_angstrom": 2.337, "share_of_its_oxygens_on_Si": 0.27, "share_of_its_oxygens_on_Hf": 0.73}, "Ga": {"effective_coordination_number": 3.94, "oxygen_bond_angstrom": 1.88, "share_of_its_oxygens_on_Si": 0.55, "share_of_its_oxygens_on_Hf": 0.5}}, "Si_O_Si_bridges": 40, "oxygens_on_one_Si": 16, "O_O_bonds": 0}, "structure_from_the_learned_potentials": {"cell_angstrom": [10.5, 10.5, 29.0], "elements": "O O O O O O Si Si O Si Si O Si Si O O O Si O O O O O Si O Si O O O O O O Si O O Si Si Si O Si O O O O Si O O O Si O O Si Si Si O Si O O O Si O Si O O O Si O O O Si O O O Hf O Hf O O Hf O O O O O Hf Hf O O O O O O Hf O Hf O O O O Hf O O O O O O Hf Hf Hf Hf O O Hf O O O Hf Hf O O O Hf O O O Hf Hf Hf O Hf O O O Hf Hf O O Hf O O O O O Hf O Ga O O O Ga O O O Ga O O Ga O O O Ga Eu Ga Eu", "tags": "01001011010111000000111110000110010111011001010100001110001000111111111121122112221212221211211211112221111212112222212221212222212112111211211111111111111111111111", "positions_angstrom": [[6.141, 8.973, 7.466], [2.564, 8.802, 13.974], [9.391, 1.949, 9.225], [10.166, 5.298, 6.42], [0.846, 7.64, 9.969], [6.963, 2.756, 8.578], [8.388, 3.205, 9.302], [4.749, 8.061, 15.329], [1.742, 6.793, 5.648], [4.607, 8.749, 10.623], [8.683, 5.002, 7.026], [8.654, 0.672, 11.308], [7.323, 4.143, 11.862], [3.13, 2.21, 15.647], [5.403, 3.307, 6.62], [3.148, 7.397, 7.824], [1.824, 9.548, 8.149], [3.17, 6.574, 6.42], [3.683, 3.306, 8.598], [4.172, 9.455, 9.215], [5.78, 9.423, 11.544], [7.113, 2.725, 12.676], [9.562, 7.022, 11.882], [3.367, 3.509, 10.197], [5.18, 7.255, 10.35], [0.199, 6.823, 6.17], [8.494, 9.266, 6.742], [4.538, 7.1, 5.691], [6.724, 8.22, 5.17], [3.64, 5.113, 10.44], [4.349, 2.63, 11.194], [7.877, 6.436, 6.804], [0.592, 8.653, 8.736], [2.468, 0.581, 12.518], [10.077, 9.801, 9.219], [9.017, 0.438, 9.728], [0.606, 7.507, 11.563], [6.421, 9.29, 13.032], [7.638, 0.006, 8.98], [8.49, 6.772, 13.053], [3.459, 8.494, 16.303], [3.407, 5.007, 6.671], [8.854, 4.558, 8.599], [1.639, 6.479, 12.223], [5.357, 8.448, 6.109], [7.745, 5.319, 12.916], [4.016, 9.436, 6.451], [5.278, 9.16, 14.208], [8.147, 7.855, 5.96], [7.968, 3.675, 6.34], [6.979, 1.038, 6.632], [7.304, 10.127, 7.453], [2.269, 9.502, 12.556], [5.101, 5.68, 10.08], [7.154, 0.199, 13.359], [4.506, 4.257, 7.587], [0.11, 7.644, 7.572], [5.345, 5.358, 8.5], [7.416, 7.986, 13.147], [3.329, 9.028, 7.899], [9.567, 7.525, 5.192], [6.842, 2.643, 6.968], [8.446, 3.666, 10.84], [9.336, 1.649, 13.707], [10.144, 5.339, 16.438], [8.12, 1.355, 12.709], [1.977, 3.163, 10.963], [4.38, 6.638, 14.575], [6.144, 4.857, 11.022], [0.116, 5.632, 14.921], [0.758, 9.029, 12.145], [3.283, 8.738, 11.526], [10.289, 3.558, 23.828], [3.146, 9.239, 18.285], [10.342, 10.449, 20.162], [10.287, 10.248, 22.302], [5.038, 9.13, 22.015], [0.193, 4.301, 14.062], [5.06, 6.483, 19.732], [5.037, 6.408, 21.816], [5.038, 3.879, 22.006], [6.786, 3.559, 23.825], [5.102, 2.653, 18.545], [8.537, 9.134, 22.01], [4.908, 1.086, 19.713], [6.787, 4.997, 22.296], [10.29, 6.364, 23.768], [10.285, 1.115, 23.779], [6.764, 5.233, 20.162], [1.536, 9.129, 22.011], [10.333, 5.212, 20.101], [3.29, 5.224, 20.199], [1.537, 7.656, 23.4], [3.171, 2.428, 20.017], [3.307, 3.839, 18.534], [8.538, 3.884, 22.014], [4.797, 5.345, 18.126], [10.188, 7.713, 19.696], [8.592, 5.108, 18.265], [6.89, 9.1, 17.786], [5.045, 1.158, 21.818], [8.537, 6.411, 21.813], [3.284, 8.804, 23.83], [6.785, 0.293, 20.188], [3.495, 7.756, 19.624], [9.651, 2.551, 16.439], [2.965, 2.494, 12.595], [1.537, 2.41, 23.404], [8.518, 6.552, 19.665], [5.037, 7.658, 23.402], [1.593, 7.866, 18.079], [7.854, 2.303, 18.38], [10.29, 4.995, 22.296], [3.288, 6.362, 23.772], [1.542, 6.406, 21.814], [10.286, 8.806, 23.827], [3.287, 10.243, 22.302], [10.378, 9.06, 18.09], [6.787, 6.365, 23.771], [6.788, 8.807, 23.828], [8.538, 1.163, 21.819], [1.468, 1.355, 19.639], [1.539, 3.876, 22.01], [8.567, 7.683, 17.586], [3.289, 3.556, 23.827], [3.288, 4.994, 22.297], [8.537, 7.661, 23.398], [5.039, 2.411, 23.401], [3.29, 1.114, 23.771], [8.655, 1.076, 19.729], [1.534, 1.156, 21.821], [6.705, 7.731, 19.384], [5.963, 8.003, 16.409], [6.788, 10.249, 22.303], [10.457, 3.978, 18.24], [1.486, 10.423, 18.167], [10.198, 2.49, 19.656], [8.538, 2.41, 23.405], [5.096, 9.979, 18.341], [3.216, 10.425, 20.095], [6.792, 1.116, 23.779], [1.625, 5.147, 18.261], [6.924, 5.313, 16.051], [1.545, 6.575, 19.657], [3.451, 4.397, 13.466], [5.442, 1.115, 15.709], [6.935, 0.195, 16.3], [1.606, 2.691, 18.02], [8.639, 10.21, 18.179], [1.695, 8.334, 15.481], [6.46, 2.7, 15.961], [1.756, 2.138, 14.808], [4.326, 2.12, 14.412], [2.792, 6.096, 13.547], [3.722, 0.944, 16.505], [0.184, 8.98, 16.134], [10.445, 2.61, 14.762], [3.547, 3.632, 16.355], [1.521, 6.473, 14.964], [9.315, 6.632, 14.498], [8.429, 6.174, 16.514], [6.638, 4.099, 17.99], [8.004, 1.731, 16.603], [5.194, 4.4, 14.945]]}, "structure_after_r2SCAN": {"cell_angstrom": [10.5, 10.5, 29.0], "elements": "O O O O O O Si Si O Si Si O Si Si O O O Si O O O O O Si O Si O O O O O O Si O O Si Si Si O Si O O O O Si O O O Si O O Si Si Si O Si O O O Si O Si O O O Si O O O Si O O O Hf O Hf O O Hf O O O O O Hf Hf O O O O O O Hf O Hf O O O O Hf O O O O O O Hf Hf Hf Hf O O Hf O O O Hf Hf O O O Hf O O O Hf Hf Hf O Hf O O O Hf Hf O O Hf O O O O O Hf O Ga O O O Ga O O O Ga O O Ga O O O Ga Eu Ga Eu", "tags": "01001011010111000000111110000110010111011001010100001110001000111111111121122112221212221211211211112221111212112222212221212222212112111211211111111111111111111111", "positions_angstrom": [[6.141, 8.973, 7.466], [2.43, 8.846, 13.955], [9.391, 1.949, 9.225], [10.166, 5.298, 6.42], [0.802, 7.605, 9.943], [6.963, 2.756, 8.578], [8.386, 3.202, 9.296], [4.631, 7.861, 15.241], [1.742, 6.793, 5.648], [4.499, 8.709, 10.627], [8.683, 5.002, 7.026], [8.563, 0.655, 11.3], [7.238, 4.108, 11.815], [3.091, 1.918, 15.458], [5.403, 3.307, 6.62], [3.148, 7.397, 7.824], [1.824, 9.548, 8.149], [3.17, 6.574, 6.42], [3.683, 3.306, 8.598], [4.172, 9.455, 9.215], [5.648, 9.371, 11.575], [6.996, 2.702, 12.642], [9.408, 6.95, 11.785], [3.284, 3.479, 10.172], [5.091, 7.222, 10.368], [0.199, 6.823, 6.17], [8.494, 9.266, 6.742], [4.538, 7.1, 5.691], [6.724, 8.22, 5.17], [3.562, 5.087, 10.423], [4.214, 2.573, 11.187], [7.877, 6.436, 6.804], [0.592, 8.653, 8.736], [2.223, 0.509, 12.338], [10.077, 9.801, 9.219], [9.01, 0.434, 9.729], [0.469, 7.414, 11.511], [6.314, 9.225, 13.036], [7.638, 0.006, 8.98], [8.388, 6.715, 13.008], [3.328, 8.191, 16.221], [3.407, 5.007, 6.671], [8.854, 4.558, 8.599], [1.479, 6.376, 12.177], [5.357, 8.448, 6.109], [7.605, 5.286, 12.876], [4.016, 9.436, 6.451], [5.178, 9.133, 14.252], [8.147, 7.855, 5.96], [7.968, 3.675, 6.34], [6.979, 1.038, 6.632], [7.304, 10.127, 7.453], [2.098, 9.435, 12.5], [5.023, 5.656, 10.07], [6.972, 0.179, 13.346], [4.506, 4.257, 7.587], [0.11, 7.644, 7.572], [5.345, 5.358, 8.5], [7.328, 7.947, 13.154], [3.329, 9.028, 7.899], [9.567, 7.525, 5.192], [6.842, 2.643, 6.968], [8.402, 3.651, 10.838], [9.159, 1.538, 13.734], [10.054, 5.098, 16.31], [7.98, 1.307, 12.69], [1.853, 3.127, 10.852], [4.304, 6.542, 14.322], [6.044, 4.792, 10.994], [0.031, 5.466, 14.811], [0.593, 8.914, 12.14], [3.144, 8.676, 11.485], [10.13, 3.162, 23.669], [2.993, 8.835, 18.219], [10.191, 10.064, 20.015], [10.128, 9.852, 22.144], [4.878, 8.734, 21.857], [0.105, 4.134, 13.935], [4.914, 6.103, 19.604], [4.878, 6.012, 21.658], [4.879, 3.482, 21.848], [6.626, 3.163, 23.667], [4.95, 2.268, 18.429], [8.378, 8.737, 21.851], [4.753, 0.696, 19.565], [6.628, 4.601, 22.138], [10.13, 5.968, 23.609], [10.126, 0.719, 23.621], [6.613, 4.857, 20.017], [1.377, 8.732, 21.852], [10.181, 4.81, 19.969], [3.138, 4.814, 20.06], [1.377, 7.26, 23.241], [3.024, 2.022, 19.854], [3.166, 3.46, 18.384], [8.379, 3.487, 21.855], [4.624, 4.999, 18.004], [10.034, 7.301, 19.576], [8.469, 4.755, 18.117], [6.75, 8.783, 17.7], [4.886, 0.761, 21.66], [8.378, 6.014, 21.655], [3.125, 8.408, 23.671], [6.635, -0.111, 20.022], [3.335, 7.345, 19.521], [9.533, 2.33, 16.38], [2.744, 2.394, 12.504], [1.378, 2.013, 23.246], [8.354, 6.171, 19.531], [4.877, 7.261, 23.244], [1.433, 7.497, 17.981], [7.7, 1.906, 18.239], [10.13, 4.599, 22.138], [3.129, 5.965, 23.613], [1.382, 6.009, 21.655], [10.126, 8.409, 23.668], [3.128, 9.846, 22.143], [10.23, 8.692, 18.016], [6.627, 5.969, 23.612], [6.628, 8.41, 23.67], [8.379, 0.767, 21.66], [1.324, 0.981, 19.49], [1.38, 3.48, 21.851], [8.416, 7.356, 17.502], [3.129, 3.16, 23.668], [3.129, 4.598, 22.138], [8.377, 7.264, 23.24], [4.88, 2.015, 23.242], [3.131, 0.718, 23.612], [8.507, 0.706, 19.586], [1.374, 0.76, 21.663], [6.543, 7.346, 19.253], [5.852, 7.704, 16.288], [6.628, 9.852, 22.145], [10.317, 3.604, 18.112], [1.368, 10.045, 18.048], [10.055, 2.093, 19.484], [8.378, 2.014, 23.246], [4.918, 9.597, 18.21], [3.066, 10.033, 19.976], [6.632, 0.72, 23.62], [1.479, 4.768, 18.126], [6.841, 5.01, 15.85], [1.392, 6.172, 19.52], [3.274, 4.227, 13.384], [5.371, 0.677, 15.396], [6.845, -0.17, 16.215], [1.476, 2.327, 17.882], [8.509, 9.841, 18.081], [1.56, 8.166, 15.386], [6.384, 2.305, 15.709], [1.67, 1.974, 14.667], [4.21, 1.868, 14.16], [2.691, 5.941, 13.434], [3.662, 0.6, 16.228], [0.008, 8.689, 16.062], [10.363, 2.471, 14.717], [3.535, 3.296, 16.226], [1.434, 6.31, 14.862], [9.249, 6.493, 14.405], [8.321, 5.865, 16.41], [6.472, 3.734, 17.78], [7.901, 1.383, 16.448], [5.204, 4.066, 14.636]]}, "run_times": ["melt and quench of 2 cells with the learned potential PET-MAD, 64 runs (164 atoms): 3,142 to 5,667 s each on 4 vCPUs (AMD EPYC).", "r²SCAN relaxation in VASP, 128 runs (164 atoms): 1,102 to 7,473 s each on 16 vCPUs (AMD EPYC, Intel Xeon).", "HSE06 single point in VASP, 4 runs (164 atoms): 1,458 to 1,995 s each on 16 vCPUs (AMD EPYC, Intel Xeon)."]}